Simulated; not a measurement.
{"formula": "RbClO3", "space_group": "R3m", "property": "large polarons", "method": {"name": "r²SCAN, by Fröhlich's model and Feynman's solution of it, from the band masses, the Born charges and the vibrations at Γ", "program": "dft", "known_error": "In our tests on six simple semiconductors and halides, the electrons' coupling lay within 20% of the value that follows from measurements in five (listed by Devreese, arXiv:cond-mat/0004497) and was half of it in CuCl (whose measured phonon we took from memory), and holes, edges of d or f bands and compounds of Pb, Bi or Po weren't tested."}, "notes": ["Masses are in electron masses, at the polar phonons' energy from each band edge, and α is the Fröhlich coupling. The model leaves out short-range forces, which can trap a carrier whatever its α.", "Here k is in the reciprocal vectors of the cell that is given.", "The remaining notes are on the crystal's structure and ground state.", "The gap in r²SCAN is typically 20 to 30% too narrow, by our tests."], "caution": "Some of these results are doubtful; see the notes after them.", "structure": {"cell": {"a": 6.077, "c": 8.113}, "sites": [["Rb", "3a", 0, 0, 0], ["Cl", "3a", 0, 0, 0.4665], ["O", "9b", 0.1314, 0.8686, 0.3961]], "relaxed_in": "r²SCAN", "starting_structure": "a measured one from the Crystallography Open Database"}, "values": {"electron_frohlich_coupling": 6.54, "electron_polaron_binding_meV": null, "electron_polaron_mass_m_e": null, "hole_frohlich_coupling": 10.7, "hole_polaron_binding_meV": null, "hole_polaron_mass_m_e": null, "mean_longitudinal_polar_phonon_meV": 26}, "ground_state": {"method": "r²SCAN", "program": "dft", "energy_above_hull_meV_per_atom": 97, "magnetic_order": "none"}, "notes_on_the_results": {"notes": ["ε∞ is 2.39 and ε₀ is 5.39, and 1/ε∞ − 1/ε₀, as a mean over directions, is 0.233. The longitudinal polar modes that screen most lie between 15 and 125 meV. One mean stands for them only roughly.", "Electrons, at the zone-boundary point k = (0, 0, 1.5): the conductivity mass is 1.3, and α uses ⟨√m⟩² = 1.3, over 2 bands. Summed over the polar modes, α is 6.54, and with a mean phonon of 26 meV the length √(ħ/2mω) is 10.6 Å. The polaron is bound by 197 meV, and its mass is 14. The bands' mixing, which is left out, would make the polaron heavier. The polaron's binding and mass count as no value, since so strongly coupled a carrier may well trap itself and hop, which a large polaron's model doesn't describe.", "Holes, at the zone-boundary point k = (0, 0, 1.5): the conductivity mass is 3.3, and α uses ⟨√m⟩² = 3.6. Summed over the polar modes, α is 10.71, and with a mean phonon of 27 meV the length √(ħ/2mω) is 6.2 Å. The polaron is bound by 409 meV, and its mass is 1200. With the band's anisotropy, the coupling is taken to add to the polaron's mass as α = 12.70 would in a round band. By direction and band, the masses run from about 1.8 to 5.6 or more, so one mass stands for them only roughly. The polaron's binding and mass count as no value, since so strongly coupled a carrier may well trap itself and hop, which a large polaron's model doesn't describe.", "The remaining notes are on the crystal's structure and ground state.", "Learned potentials relaxed some other structures of this formula and put them higher, and DFT didn't calculate them, so one may still be lower."]}, "run_times": {"this_property": ["r²SCAN DFPT Γ-point phonons, permittivity and Born charges with their ground state (5 atoms, 108 k-points, further k-points of its own for the field's response): 20 s on 4 vCPUs (Intel Xeon).", "r²SCAN single point with band energies (5 atoms, 108 k-points, bands at 56 k-points): 8 s on 4 vCPUs (AMD EPYC).", "Together these used 1.9 vCPU-minutes."]}}